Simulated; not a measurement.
{"formula": "MgGeF6", "space_group": "R-3", "property": "large polarons", "method": {"name": "r²SCAN, by Fröhlich's model and Feynman's solution of it, from the band masses, the Born charges and the vibrations at Γ", "program": "dft", "known_error": "In our tests on six simple semiconductors and halides, the electrons' coupling lay within 20% of the value that follows from measurements in five (listed by Devreese, arXiv:cond-mat/0004497) and was half of it in CuCl (whose measured phonon we took from memory), and holes, edges of d or f bands and compounds of Pb, Bi or Po weren't tested."}, "notes": ["Masses are in electron masses, at the polar phonons' energy from each band edge, and α is the Fröhlich coupling. The model leaves out short-range forces, which can trap a carrier whatever its α.", "Here k is in the reciprocal vectors of the cell that is given.", "The remaining notes are on the crystal's structure and ground state.", "The gap of a halide in r²SCAN is typically 25 to 35% too narrow, by our tests."], "values": {"electron_frohlich_coupling": 3.45, "electron_polaron_binding_meV": 231, "electron_polaron_mass_m_e": 1.4, "hole_frohlich_coupling": null, "hole_polaron_binding_meV": null, "hole_polaron_mass_m_e": null, "mean_longitudinal_polar_phonon_meV": 64}, "structure": {"cell": {"a": 5.01, "c": 13.119}, "sites": [["Mg", "3a", 0, 0, 0], ["Ge", "3b", 0, 0, 0.5], ["F", "18f", 0.0183, 0.4027, 0.2458]], "relaxed_in": "r²SCAN", "starting_structure": "a calculated one, made by putting other elements into a structure from the Materials Project or the Crystallography Open Database and relaxing it with the learned potential PET-OMat"}, "ground_state": {"method": "r²SCAN", "program": "dft", "energy_above_hull_meV_per_atom": 0, "magnetic_order": "none"}, "notes_on_the_results": {"notes": ["ε∞ is 2.00 and ε₀ is 4.70, and 1/ε∞ − 1/ε₀, as a mean over directions, is 0.288. The longitudinal polar modes that screen most lie between 41 and 88 meV.", "Electrons, at Γ: the conductivity mass is 0.65, and α uses ⟨√m⟩² = 0.65. Summed over the polar modes, α is 3.45, and with a mean phonon of 64 meV the length √(ħ/2mω) is 9.5 Å. The polaron is bound by 231 meV, and its mass is 1.4.", "Holes, at Γ: the conductivity mass is 13, and α uses ⟨√m⟩² = 13, over 2 bands. Summed over the polar modes, α is 15.51, and with a mean phonon of 64 meV the length √(ħ/2mω) is 2.1 Å. The polaron is bound by 1810 meV, and its mass is 21000. With the band's anisotropy, the coupling is taken to add to the polaron's mass as α = 17.47 would in a round band. The bands' mixing, which is left out, would make the polaron heavier. By direction and band, the masses run from about 6.9 to 36 or more, so one mass stands for them only roughly. The polaron's binding and mass are unsure, since so strongly coupled a carrier may well trap itself and hop, which a large polaron's model doesn't describe. None of these numbers for the holes counts as a value, since in r²SCAN another valley at a point near k = (0, 0.41, 0.52), or a flat stretch of the band, lies within 0.05 eV of their edge, and the model leaves that out."]}, "run_times": {"this_property": ["r²SCAN DFPT Γ-point phonons, permittivity and Born charges with their ground state (8 atoms, 98 k-points, further k-points of its own for the field's response): 11 s on 16 vCPUs (AMD EPYC).", "r²SCAN single point with band energies, 4 runs (8 atoms, 98 k-points): from 5 s (bands at 8 k-points) to 9 s (bands at 77 k-points) on 4 vCPUs (AMD EPYC), summing to 25 s.", "Together these used 4.6 vCPU-minutes."]}}